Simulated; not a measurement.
{"formula": "CaLaCoFeO6", "space_group": "Pc", "property": "refractive index and optical absorption", "method": {"name": "r²SCAN+U by independent particles, moved to HSE06's gap, without excitons, local fields, phonons or spin–orbit coupling", "program": "dft", "known_error": "We have no test on magnets, and in our tests on 54 other crystals with direct gaps over 1.2 eV, it missed the refractive index measured below the gap by 3% on average."}, "notes": ["In a magnet one shift for all transitions is crude, and those within an ion's own shell, which colour many such crystals, are missing. r²SCAN+U misplaces the f levels of La, so the transitions from or to them are unreliable.", "HSE06 can hold up moments and open a false gap in a compound that is really a metal, as many with one d electron or a mixed valence are.", "The onsets share the error of HSE06's gap. In our tests on 44 magnetic insulators of 3d metals, HSE06 missed the measured gap, mostly an edge of absorption, by 0.7 eV on average, and was usually too wide.", "Coordinates of k are in the reciprocal axes of the conventional cell.", "The remaining notes are on the crystal's structure and ground state.", "In our tests on oxides, the gap in r²SCAN with a U missed measured ones by 0.5 eV on average, and was about as often too wide as too narrow.", "r²SCAN+U can choose the wrong magnetic order, or give one to a crystal that really has none."], "structure": {"cell": {"a": 5.405, "b": 5.401, "c": 9.337, "beta": 125.3}, "sites": [["Ca", "2a", 0, 0.2177, 0], ["La", "2a", 0.4889, 0.2695, 0.4996], ["Co", "2a", 0.2425, 0.2502, 0.7498], ["Fe", "2a", 0.7419, 0.2511, 0.249], ["O", "2a", 0.052, 0.0218, 0.2802], ["O", "2a", 0.4198, 0.4724, 0.2135], ["O", "2a", 0.482, 0.028, 0.7188], ["O", "2a", 0.5573, 0.2579, -0.0048], ["O", "2a", 0.9389, 0.2381, 0.5037], ["O", "2a", 1.0023, 0.4648, 0.7863]], "relaxed_in": "r²SCAN+U (U = 2.3 eV on Co and 2.5 eV on Fe)", "starting_structure": "a calculated one from the Materials Project"}, "values": {"refractive_index_at_long_wavelengths": 3.03, "electronic_permittivity": 9.21, "refractive_index_at_589_nm": 2.68, "refractive_index_at_589_nm_by_polarisation": {"at 22° from a": 2.63, "along b": 2.69, "at 57° from c": 2.71}, "birefringence_at_long_wavelengths": 0.026, "birefringence_at_589_nm": 0.076, "abbe_number": null, "onset_of_direct_absorption_at_1_per_μm_eV": 1.83, "onset_above_band_gap_eV": 0.61, "onset_of_direct_absorption_at_10_per_μm_eV": 1.88, "direct_absorption_at_589_nm_per_μm": 56, "efficiency_of_an_ideal_solar_cell_0.5_μm_thick_by_direct_absorption_percent": 15.7}, "ground_state": {"method": "r²SCAN+U", "program": "dft", "energy_above_hull_meV_per_atom": 19, "magnetic_order": "ferromagnetic"}, "notes_on_the_results": {"notes": ["Every transition is moved up by 0.85 eV, which makes the least direct gap 1.82 eV, as in HSE06. The band gap in HSE06 is 1.22 eV, and without phonons nothing is absorbed between the two.", "The transition across r²SCAN+U's least direct gap, at the zone-boundary point k = (0.5, 0, 0), is allowed: its Kane energy 2|p|²/m is 1.86 eV, as a mean over polarisations. That is summed over the 3 transitions within about 0.03 eV of the lowest. Another strong transition lies only 0.11 eV higher, and isn't counted.", "The polarisations' onsets lie close together: their spread, from where one reaches 1 per μm to where all do, is 0.01 eV.", "Up to 9 eV, the mean ε₂, smoothed, has peaks of 22 at 2.0 eV, 5.9 at 4.1 eV and 3.7 at 7.2 eV.", "Light of 589 nm lies above the direct gap, so the index there is the real part of a complex one, which we haven't tested and which can change fast with the wavelength. The mean index doesn't rise from 656 nm to 486, where it is 6.46 and 2.45, so it has no Abbe number.", "Sunlight (AM1.5G) offers 39.0 mA/cm² above the band gap of 1.22 eV, of which a film 500 nm thick on a mirror, with no reflection at its front, absorbs 18.8 by direct transitions. With only the radiative loss of a perfect absorber with that gap, a film's efficiency would be 15.7%. With so indirect a gap a real film also absorbs with a phonon's help, as silicon does, and could be far more efficient."]}, "run_times": {"this_property": ["HSE06 single point with band energies (20 atoms, 32 k-points, bands at 6 k-points, spin-polarised): 2.4 min on 16 vCPUs (AMD EPYC).", "r²SCAN+U single point with independent-particle optics, 2 runs (20 atoms, 200 k-points, spin-polarised): 3.0 min (1 k-point for the optics, 79 empty bands) and 2.4 h (107 empty bands) on 16 vCPUs (AMD EPYC).", "Together these used 41 vCPU-hours."]}}